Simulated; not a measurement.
{"formula": "Ca2MgPN", "space_group": "P4/mmm", "property": "Bader charges", "method": {"name": "r²SCAN, with Bader's analysis of the density", "program": "our DFT code", "known_error": "In our tests on over 100 crystals, our DFT code's and VASP's mean charges of an element differed by 0.01 e in the median, and by about 0.3 e at most, in perchlorates, where our DFT code's match a calculation with all the electrons."}, "notes": ["A Bader charge is not an oxidation state: in a salt it's usually smaller, and in an alloy it also counts how the atoms share the space.", "Our own script averages the atoms' charges, and gives any maximum of the density on a bond between two like atoms of a non-metal or metalloid to those atoms."], "caution": "The crystal's structure or ground state is in some doubt; see the notes after the results.", "structure": {"cell": {"a": 4.75, "c": 4.126}, "sites": [["Ca", "2e", 0, 0.5, 0.5], ["Mg", "1a", 0, 0, 0], ["P", "1c", 0.5, 0.5, 0], ["N", "1b", 0, 0, 0.5]], "relaxed_in": "r²SCAN", "starting_structure": "a calculated one from the Alexandria database"}, "values": {"mean_charges_e": {"Ca": 1.41, "Mg": 1.61, "P": -2.18, "N": -2.25}, "mean_basin_volumes_Å3": {"Ca": 13.1, "Mg": 6.9, "P": 40.3, "N": 19.7}}, "ground_state": {"method": "r²SCAN", "program": "our DFT code", "energy_above_hull_meV_per_atom": 62, "magnetic_order": "none"}, "notes_on_the_results": {"notes": ["The remaining notes are on the crystal's structure and ground state.", "In r²SCAN, a gap as narrow as this crystal's is often half the real one, or less."]}, "run_times": {"this_property": ["Our DFT code, r²SCAN single point with Bader charges (5 atoms, 972 k-points): 8 s on 4 vCPUs (AMD EPYC)."]}}